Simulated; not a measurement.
{"material": "amorphous La₄₃Al₂₂Hf₁₈Zr₁₇ oxynitride with 46% N", "family": "amorphous high-κ oxides", "design": {"base": "La", "second": "Zr", "second_percent": 17, "third": "Hf", "third_percent": 18, "fourth": "Al", "fourth_percent": 22, "nitrogen": 46}, "nominal_atomic_percent": {"Al": 9.31, "Hf": 7.62, "La": 18.21, "N": 26.52, "O": 31.14, "Zr": 7.2}, "method": "One cell of this glass, which learned potentials quenched from the melt and DFT then relaxed. One cell's values scatter about the glass's. Springs kept the hot anions from pairing. So fast a quench leaves more disorder than a real glass has, and the composition may really crystallise or unmix. VASP then calculated the cells in r²SCAN+rVV10 at one k-point, without spin. A learned potential proposes how the ions follow a strain or a field, and directions in which it slides are pinned. That can leave one cell's modulus a fifth too high. The moduli are Voigt's averages, an upper bound. Neighbours are counted within 1.32 times the cation's usual distance to its three nearest anions, and their means are over the cations. The mean bond length averages each kind of bond's median. The formation energy is from the elements' crystals and molecules, with no correction. The electrons' responses are plain r²SCAN's. The spectrum is of independent electrons on a finer mesh, with the empty bands raised by HSE06's shift. Tauc's line is fitted where α is 30,000 to 200,000 per cm, and no gap is given where it ends well below the cells' lowest transitions. The index is at 633 nm, from ε∞ in a finite field, with that spectrum's dispersion.", "check_against_measurements": {"summary": "Against measurements on dense films and bulk glasses of oxides and oxynitrides, this method's mean error, and its root-mean-square error in a change, were: density 1% low and 5% (45 cases); Young's modulus 18% low and 21% (29 cases); index 1% high and 3% (34 cases); dielectric constant κ 3% low and 37% (76 cases); Tauc gap 13% low and 23% (31 cases, and 1 with no value). Over amorphous materials of all sorts, they were 1% high and 2% for 50 bond lengths, and 1% high and 13% for 53 coordination numbers. No formation energy or thermal conductivity was compared.", "properties": {"density": {"bar": "met", "least_change_taken_as_resolved": "12%"}, "Young's modulus": {"bar": "missed, with an error in a change of 21% (23% among films), against a bar of 11% and 64% for predicting no change", "least_change_taken_as_resolved": "26%"}, "refractive index": {"bar": "missed, with an error in a change of 4.1% among films, against a bar of 3.5% and 19% for predicting no change", "least_change_taken_as_resolved": "7%"}, "dielectric constant κ": {"bar": "missed, with an error in a change of 37% (45% among films), against a bar of 15% and 90% for predicting no change", "least_change_taken_as_resolved": "57%"}, "Tauc gap": {"bar": "missed, with an error in a change of 23%, against a bar of 9% and 39% for predicting no change", "least_change_taken_as_resolved": "26%"}, "mean bond length": {"bar": "missed, with an error in a change of 2.7% among films, against a bar of 2% and 22% for predicting no change", "least_change_taken_as_resolved": "4%"}, "mean coordination number": {"bar": "missed, with an error in a change of 13% (15% among films), against a bar of 10% and 69% for predicting no change", "least_change_taken_as_resolved": "17%"}}}, "known_limit": "In the comparison with measurements, five of nine films with much La or Zr had a calculated κ of 1.6 to 1.8 times the measured one, though two of LaLuO₃ had a third too little. So a rise in κ that comes from adding either may not be real.", "atoms_in_the_cell": {"Al": 10, "Hf": 7, "La": 18, "N": 26, "O": 31, "Zr": 7}, "density_g_per_cm3": 6.051, "youngs_modulus_gpa": 98.937, "mean_coordination": 5.429, "mean_bond_length_angstrom": 2.28, "formation_energy_ev_per_atom": -2.621, "static_dielectric_constant": 21.37, "refractive_index": 2.298, "tauc_gap_ev": 3.06, "bulk_modulus_gpa": 97.91, "shear_modulus_gpa": 37.15, "electronic_dielectric_constant": 4.958, "hse06_gap_between_levels_at_gamma_ev": 3.071, "failures": [], "structure_from_the_learned_potential": {"cubic_cell_side_angstrom": 11.49, "positions_angstrom": {"Al": [[4.759, 1.465, 2.767], [4.334, 10.124, 11.218], [2.501, 7.704, 1.45], [6.699, 0.372, 6.847], [4.85, 0.409, 8.627], [5.755, 5.059, 9.788], [5.315, 7.719, 0.392], [7.082, 3.325, 0.712], [3.987, 4.0, 5.062], [5.531, 9.579, 6.41]], "Hf": [[6.006, 8.677, 9.179], [11.159, 0.979, 8.019], [7.923, 0.803, 10.243], [2.957, 9.44, 8.03], [2.113, 0.807, 1.627], [2.061, 0.632, 9.964], [4.448, 2.044, 11.438]], "La": [[5.05, 9.581, 2.937], [0.269, 9.33, 10.436], [6.82, 6.456, 6.653], [1.06, 3.886, 2.925], [10.167, 5.364, 5.544], [7.723, 6.639, 2.653], [0.537, 8.076, 3.714], [10.439, 1.351, 4.891], [10.452, 1.706, 0.675], [8.457, 9.46, 4.908], [7.19, 3.125, 4.213], [4.468, 4.816, 2.034], [11.182, 4.054, 9.457], [8.784, 6.634, 9.876], [3.578, 7.3, 5.379], [8.091, 3.071, 7.876], [3.039, 6.324, 9.934], [2.936, 0.525, 5.54]], "N": [[1.487, 5.089, 8.481], [9.631, 0.493, 9.392], [7.77, 9.757, 2.533], [5.614, 8.559, 4.859], [1.846, 8.029, 8.923], [0.73, 0.607, 6.117], [3.616, 0.16, 0.314], [6.061, 1.704, 1.271], [2.303, 5.924, 0.992], [7.744, 7.944, 8.373], [8.346, 2.727, 10.977], [0.793, 0.233, 0.118], [3.169, 2.609, 1.453], [2.306, 9.466, 6.032], [4.862, 11.386, 6.812], [9.903, 11.048, 6.879], [4.359, 10.287, 9.422], [1.066, 2.219, 9.165], [3.848, 1.745, 9.406], [7.273, 10.133, 6.848], [4.273, 4.657, 8.84], [5.603, 6.877, 10.326], [5.931, 9.434, 0.362], [7.093, 4.45, 2.207], [1.28, 10.834, 8.601], [4.755, 8.235, 7.535]], "O": [[2.886, 8.142, 3.12], [8.607, 11.45, 0.516], [4.786, 2.885, 3.876], [11.077, 6.097, 2.795], [10.918, 3.555, 4.46], [10.305, 2.729, 7.376], [7.215, 5.026, 8.793], [0.638, 6.853, 5.84], [3.56, 8.497, 0.289], [11.229, 6.569, 10.417], [6.574, 1.113, 8.574], [8.32, 7.391, 0.642], [11.392, 4.051, 0.623], [3.223, 2.986, 6.259], [8.582, 7.115, 4.919], [9.527, 9.052, 10.399], [5.96, 0.371, 3.594], [8.844, 1.538, 3.017], [7.334, 10.284, 9.835], [0.501, 1.596, 2.689], [5.407, 7.025, 1.987], [0.79, 8.211, 1.223], [2.91, 4.92, 3.996], [8.03, 4.447, 5.934], [5.611, 3.97, 11.256], [3.398, 0.27, 3.168], [10.836, 9.706, 4.596], [5.153, 5.259, 5.428], [10.747, 8.683, 7.922], [7.552, 1.648, 6.028], [10.162, 5.705, 7.943]], "Zr": [[7.513, 0.322, 2.256], [0.238, 10.033, 6.491], [8.925, 9.878, 8.351], [0.244, 6.08, 0.811], [0.46, 6.863, 7.882], [8.008, 9.403, 0.379], [2.873, 3.397, 8.241]]}}, "structure_relaxed_by_dft": {"cubic_cell_side_angstrom": 11.484, "positions_angstrom": {"Al": [[4.75, 1.459, 2.757], [4.338, 10.133, 11.221], [2.497, 7.712, 1.455], [6.716, 0.363, 6.829], [4.859, 0.424, 8.609], [5.74, 5.066, 9.787], [5.308, 7.722, 0.394], [7.073, 3.32, 0.708], [3.96, 3.998, 5.056], [5.548, 9.574, 6.401]], "Hf": [[5.996, 8.681, 9.176], [11.174, 0.983, 8.014], [7.931, 0.797, 10.218], [2.975, 9.454, 8.022], [2.121, 0.792, 1.637], [2.082, 0.616, 9.965], [4.434, 2.077, 11.419]], "La": [[5.059, 9.573, 2.95], [0.263, 9.316, 10.433], [6.832, 6.478, 6.633], [1.027, 3.882, 2.894], [10.176, 5.333, 5.532], [7.691, 6.616, 2.684], [0.518, 8.065, 3.709], [10.446, 1.311, 4.855], [10.45, 1.659, 0.662], [8.49, 9.474, 4.912], [7.155, 3.091, 4.197], [4.432, 4.829, 2.052], [11.178, 4.035, 9.47], [8.783, 6.635, 9.869], [3.565, 7.303, 5.392], [8.086, 3.088, 7.841], [3.02, 6.331, 9.937], [2.959, 0.529, 5.525]], "N": [[1.472, 5.075, 8.471], [9.643, 0.452, 9.368], [7.764, 9.759, 2.54], [5.632, 8.545, 4.853], [1.863, 8.024, 8.879], [0.751, 0.603, 6.126], [3.638, 0.191, 0.308], [6.048, 1.723, 1.282], [2.288, 5.924, 1.001], [7.729, 7.941, 8.392], [8.347, 2.71, 10.969], [0.806, 0.19, 0.12], [3.132, 2.619, 1.44], [2.323, 9.491, 6.022], [4.878, 11.364, 6.809], [9.907, 11.017, 6.849], [4.368, 10.302, 9.42], [1.06, 2.192, 9.181], [3.851, 1.748, 9.389], [7.277, 10.113, 6.862], [4.245, 4.652, 8.866], [5.593, 6.882, 10.314], [5.929, 9.428, 0.365], [7.075, 4.437, 2.219], [1.305, 10.817, 8.594], [4.77, 8.225, 7.519]], "O": [[2.877, 8.154, 3.124], [8.588, 11.45, 0.515], [4.743, 2.881, 3.87], [11.063, 6.081, 2.806], [10.896, 3.524, 4.453], [10.304, 2.72, 7.393], [7.199, 5.022, 8.788], [0.592, 6.89, 5.868], [3.556, 8.512, 0.301], [11.257, 6.579, 10.387], [6.594, 1.112, 8.546], [8.294, 7.374, 0.663], [11.369, 4.065, 0.608], [3.227, 2.978, 6.262], [8.626, 7.143, 4.911], [9.522, 9.035, 10.428], [5.963, 0.401, 3.609], [8.842, 1.534, 2.99], [7.331, 10.283, 9.839], [0.509, 1.574, 2.683], [5.381, 7.021, 1.987], [0.784, 8.209, 1.221], [2.869, 4.91, 4.001], [8.007, 4.453, 5.889], [5.613, 3.974, 11.255], [3.409, 0.244, 3.166], [10.87, 9.749, 4.565], [5.13, 5.259, 5.416], [10.734, 8.681, 7.974], [7.595, 1.619, 6.003], [10.131, 5.68, 7.942]], "Zr": [[7.489, 0.332, 2.242], [0.259, 10.024, 6.486], [8.933, 9.885, 8.348], [0.229, 6.095, 0.811], [0.426, 6.859, 7.911], [8.009, 9.39, 0.401], [2.857, 3.392, 8.241]]}}, "run_times": ["melt and quench on the learned potential PET-MAD-S 1.6 (with VASP's single points, to correct its pressure), 6 runs (97 to 102 atoms): 5,162 to 5,473 s each on 4 vCPUs (AMD EPYC).", "r²SCAN+rVV10 relaxation in VASP, 6 runs (97 to 102 atoms): 451 to 1,592 s each on 16 vCPUs (AMD EPYC, Intel Xeon).", "r²SCAN response to a field in VASP, 4 runs (97 to 102 atoms): 3,948 to 6,723 s each on 16 vCPUs (AMD EPYC).", "r²SCAN+rVV10 force constants in VASP, 4 runs (97 to 102 atoms): 759 to 1,194 s each on 16 vCPUs (AMD EPYC).", "r²SCAN+rVV10 elastic constants in VASP, 6 runs (97 to 102 atoms): 1,117 to 2,439 s each on 16 vCPUs (AMD EPYC, Intel Xeon).", "HSE06 levels in VASP, 4 runs (97 to 102 atoms): 448 to 521 s each on 16 vCPUs (AMD EPYC).", "r²SCAN optical spectrum in VASP, 4 runs (97 to 102 atoms): 1,169 to 1,611 s each on 16 vCPUs (AMD EPYC)."]}